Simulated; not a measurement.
{"formula": "CsMnPO3F3", "space_group": "C222_1", "property": "refractive index and optical absorption", "method": {"name": "r²SCAN+U by independent particles, moved to HSE06's gap, without excitons, local fields, phonons or spin–orbit coupling", "program": "dft", "known_error": "We have no test on magnets, and in our tests on 54 other crystals with direct gaps over 1.2 eV, it missed the refractive index measured below the gap by 3% on average."}, "notes": ["The onsets share the error of HSE06's gap. In our tests on 44 magnetic insulators of 3d metals, HSE06 missed the measured gap, mostly an edge of absorption, by 0.7 eV on average, and was usually too wide.", "Coordinates of k are in the reciprocal axes of the conventional cell.", "The remaining notes are on the crystal's structure and ground state.", "A real form can lie above another if it is made at high pressure or temperature. DFT can also misrank two forms, as r²SCAN puts rutile above anatase, and hcp Co above bcc.", "In our tests on oxides, the gap in r²SCAN with a U missed measured ones by 0.5 eV on average, and was about as often too wide as too narrow.", "r²SCAN+U can choose the wrong magnetic order, or give one to a crystal that really has none."], "caution": "Some of these results are doubtful; see the notes after them.", "values": {"refractive_index_at_long_wavelengths": 1.59, "electronic_permittivity": 2.54, "refractive_index_at_589_nm": 1.62, "refractive_index_at_589_nm_by_polarisation": {"along a": 1.65, "along b": 1.61, "along c": 1.61}, "birefringence_at_long_wavelengths": 0.051, "birefringence_at_589_nm": 0.049, "abbe_number": 25, "onset_of_direct_absorption_at_1_per_μm_eV": 3.17, "onset_above_band_gap_eV": 0.0, "onset_of_direct_absorption_at_10_per_μm_eV": 4.15, "direct_absorption_at_589_nm_per_μm": 0, "efficiency_of_an_ideal_solar_cell_0.5_μm_thick_by_direct_absorption_percent": 1.8}, "structure": {"cell": {"a": 9.795, "b": 11.626, "c": 10.031}, "sites": [["Cs", "4a", 0.2324, 0, 0], ["Cs", "4b", 0, 0.7227, 0.25], ["Mn", "8c", 0.1284, 0.3667, 0.1225], ["P", "8c", 0.1333, 0.2142, 0.3905], ["O", "8c", 0.0348, 0.3027, 0.4508], ["O", "8c", 0.1525, 0.2254, 0.2415], ["O", "8c", 0.2362, 0.2853, 0.9691], ["F", "4a", 0.6016, 0, 0], ["F", "4b", 0, 0.452, 0.25], ["F", "8c", 0.0618, 0.096, 0.4142], ["F", "8c", 0.2238, 0.0713, 0.7009]], "relaxed_in": "r²SCAN+U (U = 1.7 eV on Mn)", "starting_structure": "a measured one from the Crystallography Open Database"}, "ground_state": {"method": "r²SCAN+U", "program": "dft", "energy_above_hull_meV_per_atom": 7, "magnetic_order": "antiferromagnetic"}, "notes_on_the_results": {"notes": ["Every transition is moved up by 1.62 eV, which makes the least direct gap 3.17 eV, as in HSE06. That is also its band gap.", "The transition across r²SCAN+U's least direct gap, at the zone-boundary point k = (0, 1, 0), is weak: its Kane energy 2|p|²/m is 0.05 eV, as a mean over polarisations (0.00 along a, 0.15 along b and 0.01 along c). No transition at that point up to 3.0 eV higher has a mean Kane energy of 1 eV.", "The polarisations' onsets lie close together: their spread, from where one reaches 1 per μm to where all do, is 0.06 eV.", "Up to 10 eV, the mean ε₂, smoothed by 0.1 eV, has 6 peaks, of which the lowest in energy and the most prominent are 0.38 at 3.3 eV, 0.72 at 4.2 eV, 0.97 at 5.0 eV and 1.5 at 7.6 eV.", "Sunlight (AM1.5G) offers 1.1 mA/cm² above the band gap of 3.17 eV, of which a film 500 nm thick on a mirror, with no reflection at its front, absorbs 0.7. With only the radiative loss of a perfect absorber with that gap, a film's efficiency would be 1.8%. That is as uncertain as the absorption near the edge.", "The shift exceeds the gap that it corrects, so the strength of the absorption near the edge is uncertain. Where that absorption is strong, the index is uncertain too, even at long wavelengths. In a magnet one shift for all transitions is crude, and those within an ion's own shell, which colour many such crystals, are missing.", "The remaining notes are on the crystal's structure and ground state.", "The crystal lies 7 meV per atom above another structure of this formula, a measured one (COD 7022086) in space group P2_1."]}, "run_times": {"this_property": ["HSE06 single point with band energies (36 atoms, 16 k-points, bands at 3 k-points, spin-polarised): 2.0 min on 16 vCPUs (AMD EPYC).", "r²SCAN+U single point with independent-particle optics (36 atoms, 72 k-points, 36-point k-mesh for the optics, 273 bands, k·p interpolation between the k-points, spin-polarised): 3.4 min on 16 vCPUs (AMD EPYC).", "r²SCAN+U single point with independent-particle optics (36 atoms, 72 k-points, 1 k-point for the optics, 73 empty bands, spin-polarised): 3.1 min on 16 vCPUs (AMD EPYC).", "Together these used 2.3 vCPU-hours."]}}